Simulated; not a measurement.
{"formula": "Y2Zr2O7", "space_group": "C2/m", "property": "dielectric response", "method": {"name": "r²SCAN perturbation theory, at 0 K", "program": "dft", "known_error": "In our tests against measurements, in r²SCAN, electronic permittivities under 5, in transition metals' compounds, were typically 10% off (4 crystals), and static ones under 20 were 4% off (85, mostly measured at room temperature)."}, "notes": ["The indices and the reflectance, at normal incidence, hold well below the gap and above the vibrations, and the polarisability is by Clausius and Mossotti's relation. A single permittivity is a mean over directions, and the single index and the reflectance follow from the mean electronic permittivity. The principal indices are listed lowest first, and the birefringence is their spread.", "Tensors have x along a and y in the plane of a and b, and a Born tensor is that of the atom at its site's listed position, with a row for each direction of the field. An element's sites are numbered in the structure's order.", "The listed frequencies are harmonic, at Γ and transverse, with each degenerate set given once. Stability away from Γ wasn't calculated.", "The remaining notes are on the crystal's structure and ground state.", "The gap in r²SCAN is typically 20 to 30% too narrow, by our tests."], "caution": "The crystal's structure or ground state is in some doubt; see the notes after the results.", "structure": {"cell": {"a": 6.941, "b": 9.44, "c": 5.564, "beta": 99.84}, "sites": [["Y", "4g", 0, 0.3087, 0], ["Zr", "4i", 0.2569, 0, 0.4007], ["O", "2c", 0, 0, 0.5], ["O", "4i", 0.442, 0, 0.7315], ["O", "8j", 0.2328, 0.1742, 0.2009]], "relaxed_in": "r²SCAN", "starting_structure": "a calculated one from the Materials Project"}, "values": {"static_permittivity": 10.8, "electronic_permittivity": 3.54, "ionic_permittivity": 7.21, "refractive_index": 1.88, "principal_refractive_indices": [1.859, 1.865, 1.917], "birefringence": 0.058, "reflectance_below_the_gap": 0.093, "electronic_polarisability_Å3_per_formula_unit": 19.6, "static_permittivity_tensor": [[12.1, 0, -1.1], [0, 9.56, 0], [-1.1, 0, 10.6]], "electronic_permittivity_tensor": [[3.67, 0, -0.03], [0, 3.48, 0], [-0.03, 0, 3.46]], "born_charges_e": [{"site": "Y", "mean": 3.79, "tensor": [[3.94, 0, 0.04], [0, 3.75, 0], [0.08, 0, 3.68]]}, {"site": "Zr", "mean": 4.57, "tensor": [[5.3, 0, -0.3], [0, 4.15, 0], [-0.34, 0, 4.24]]}, {"site": "O1", "mean": -2.56, "tensor": [[-5.16, 0, 1.19], [0, -1.04, 0], [1.46, 0, -1.46]]}, {"site": "O2", "mean": -2.43, "tensor": [[-2.35, 0, -0.6], [0, -1.88, 0], [-0.49, 0, -3.05]]}, {"site": "O3", "mean": -2.32, "tensor": [[-2.15, 0.28, 0.13], [0.39, -2.75, 1.3], [0.01, 1.26, -2.07]]}], "infrared_active_frequencies_cm-1": [118, 128, 158, 191, 218, 248, 275, 326, 330, 372, 487, 505, 606, 608, 833], "permittivity_that_each_adds": [0.61, 0.53, 0.1, 0.09, 0.21, 0.14, 1.13, 0.41, 1.08, 0.77, 0.42, 0.85, 0.3, 0.43, 0.14], "other_optical_frequencies_cm-1": [72, 151, 169, 191, 233, 278, 300, 319, 334, 343, 398, 445, 580, 646, 752], "highest_polar_longitudinal_frequency_cm-1": 910}, "ground_state": {"method": "r²SCAN", "program": "dft", "energy_above_hull_meV_per_atom": 127, "magnetic_order": "none"}, "notes_on_the_results": {"notes": ["Of the 7.21 that the ions add to the mean permittivity, 1.13 comes from the vibration at 275 cm⁻¹ (kinetic energy 47% Y, 40% O and 13% Zr), 1.08 from that at 330 cm⁻¹ (72% O, 18% Y and 10% Zr) and 0.85 from that at 505 cm⁻¹ (79% O and 21% Zr). The lowest vibration that adds 0.1 or more is at 118 cm⁻¹ (78% O and 16% Y), and adds 0.61. The polar vibrations' mean frequency, weighted by what each adds and taken over inverse squares, is 235 cm⁻¹.", "The lowest optical vibration's kinetic energy is 56% O and 42% Zr, and the highest one's 98% O.", "The structure's symmetry forbids piezoelectricity.", "The remaining notes are on the crystal's structure and ground state.", "Another structure of this formula, one from the Materials Project in space group Fd-3m, lies 73 meV per atom below the crystal."]}, "run_times": {"this_property": ["r²SCAN DFPT Γ-point phonons, permittivity and Born charges with their ground state (11 atoms, 60 k-points, further k-points of its own for the field's response): 27 s on 16 vCPUs (Intel Xeon)."]}}